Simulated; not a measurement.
{"formula": "Si2C2H3Cl5", "space_group": "P-1", "property": "relaxed structure and formation energy", "method": {"name": "r²SCAN+rVV10", "program": "dft", "known_error": "On molecular and organic crystals with hydrogen in our tests, none with a Hubbard U, it put 14 formation energies 0.1 eV per atom below their measured enthalpies, and made volumes 5% too small, on average. Its competing phases and elements may have used any of our builds. Put on one zero, their energies agreed within 0.13 meV per atom in nine of ten, but about one magnetic run in fifty ended in another state."}, "notes": ["A learned potential took the relaxation's first steps, and DFT finished it. No distortion of lower symmetry was looked for, except any that an order of spins or orbitals brings, so the crystal may be unstable against one.", "The hull is built from a list of measured and predicted phases of these elements, in the same method. Most of those were relaxed by a learned potential and then loosely by DFT, which in a few left the potential's cell as it was.", "The formation energy leaves out zero-point energy, which matters with so much hydrogen.", "The cohesive energy is relative to free atoms, and not to free molecules.", "A label such as Si1 counts that element's sites, in the structure's order.", "Our list of phases has no other structure of this formula, so none was compared.", "In a crystal of molecules, the gap in r²SCAN+rVV10 was typically 35 to 45% narrower than by G₀W₀ in our tests."], "structure": {"cell": {"a": 6.124, "b": 8.277, "c": 8.92, "alpha": 90.12, "beta": 82.17, "gamma": 79.84}, "sites": [["Si", "2i", 0.0038, 0.4536, 0.1833], ["Si", "2i", 0.1899, 0.163, 0.7389], ["C", "2i", 0.0195, 0.2983, 0.0288], ["C", "2i", 0.1408, 0.3416, 0.8731], ["H", "2i", 0.1029, 0.1807, 0.0677], ["H", "2i", 0.152, 0.7171, 0.9812], ["H", "2i", 0.3108, 0.3611, 0.8859], ["Cl", "2i", 0.1036, 0.9054, 0.2947], ["Cl", "2i", 0.1532, 0.6271, 0.6228], ["Cl", "2i", 0.3282, 0.4695, 0.2107], ["Cl", "2i", 0.363, 0.2079, 0.5379], ["Cl", "2i", 0.3746, 0.9686, 0.833]], "relaxed_in": "r²SCAN+rVV10", "before_relaxation": {"source": "a measured one from the Crystallography Open Database", "space_group": "P-1", "cell": {"a": 6.19, "b": 8.397, "c": 9.041, "alpha": 89.36, "beta": 80.57, "gamma": 78.81}, "sites": [["Si", "2i", 0.0037, 0.4536, 0.1815], ["Si", "2i", 0.1896, 0.166, 0.7421], ["C", "2i", 0.0207, 0.3011, 0.0303], ["C", "2i", 0.1398, 0.3424, 0.8732], ["H", "2i", 0.098, 0.199, 0.068], ["H", "2i", 0.131, 0.709, 0.977], ["H", "2i", 0.289, 0.357, 0.884], ["Cl", "2i", 0.0982, 0.8984, 0.2875], ["Cl", "2i", 0.1548, 0.6245, 0.6257], ["Cl", "2i", 0.3235, 0.4653, 0.2063], ["Cl", "2i", 0.3627, 0.209, 0.5418], ["Cl", "2i", 0.3728, 0.9732, 0.8331]]}}, "values": {"formation_energy_eV_per_atom": -0.878, "energy_above_hull_meV_per_atom": 32, "cohesive_energy_eV_per_atom": 4.1, "band_gap_eV": 5.63, "gap_is_direct": false, "least_direct_gap_eV": 5.7, "density_g_per_cm3": 1.96, "volume_Å3_per_atom": 18.36, "magnetic_order": "none", "dimensions_of_bonding": 0, "is_polar": false, "nearest_neighbours_Å": {"C–H": 1.1, "Si–C": 1.86, "Si–Cl": 2.02}, "neighbours": {"Si1": "2 C at 1.86 and 1.87 Å and 2 Cl at 2.03 and 2.06 Å [SiC₂Cl₂ tetrahedron]", "Si2": "1 C at 1.86 Å and 3 Cl (1 at 2.02, 1 at 2.04 and 1 at 2.05 Å) [SiCCl₃ tetrahedron]", "C1": "2 H at 1.10 Å (106° apart), 1 C at 1.56 Å and 1 Si at 1.86 Å (C–C–Si 114°)", "C2": "1 H at 1.10 Å, 1 C at 1.56 Å and 2 Si at 1.86 and 1.87 Å", "H1, H2 and H3": "1 C at 1.10 Å", "Cl1, Cl2, Cl3, Cl4 and Cl5": "1 Si at 2.02 to 2.06 Å"}, "shortest_distances_of_other_pairs_Å": {"Si–Si": 3.22}, "lowest_mixture_of_other_formulas": [{"formula": "SiCH2Cl2", "space_group": "P-1", "share_of_atoms": 0.75, "formation_energy_eV_per_atom": -0.797}, {"formula": "SiCl4", "space_group": "P2_1/c", "share_of_atoms": 0.208, "formation_energy_eV_per_atom": -1.5, "structure_is_from": "the Materials Project"}, {"formula": "C", "share_of_atoms": 0.042}], "energy_above_that_mixture_meV_per_atom": 32}, "measured": ["Measured at an unlisted temperature: a = 6.190 Å, b = 8.397 Å, c = 9.041 Å, α = 89.36°, β = 80.57° and γ = 78.81° (Hong et al., Organometallics, 2010; COD 4065627). The relaxed volume is 3.1% smaller. In the measured cell, the relaxed fractional coordinates put every atom but H within 0.11 Å of its measured place, and every H within 0.17 Å. A measured place of H is often rough, above all where it was found with X-rays, which hardly see H and put it too near the atom that it is bonded to.", "Measured: volume 18.94 Å³/atom (293 K, diffraction)."], "notes_on_the_results": {"notes": ["Through its 2 C and 2 Cl, Si1 shares a corner with 1 Si (Si–C–Si 120°). Through its 1 C and 3 Cl, Si2 shares a corner with 1 Si (Si–C–Si 120°).", "The strongest bonds, judged by their lengths, form separate Si₄C₄H₆Cl₁₀ groups, and the shortest contact between those is H–Cl at 2.86 Å. Between atoms other than H it is Cl–Cl at 3.57 Å.", "The formation energy is relative to diamond Si, graphite, H₂ molecules and Cl₂ molecules.", "No moments survive from a start with parallel spins.", "The band gap is indirect, from the zone-boundary point k = (0, 0, 0.5) to Γ. The least direct gap lies at Γ. Here k is in the reciprocal axes of the conventional cell."]}, "run_times": {"relaxation_and_ground_state": ["The learned potential PET-MAD, first guess at the structure, which DFT may not use (24 atoms): 13 s on 4 vCPUs (Intel Xeon).", "r²SCAN+rVV10 single point (24 atoms, 24 k-points, spin-polarised): 13 s on 16 vCPUs (Intel Xeon).", "r²SCAN+rVV10 relaxation, 2 runs (24 atoms): 14 s (24 k-points, 8 steps) and 18 s (90 k-points, 2 steps) on 16 vCPUs (Intel Xeon).", "r²SCAN+rVV10 single point with band energies, 2 runs (24 atoms, 24 k-points): 11 s (bands at 14 k-points) and 21 s (bands at 117 k-points) on 16 vCPUs (Intel Xeon).", "Together these used 21 vCPU-minutes."]}}